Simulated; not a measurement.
{"formula": "PbRhPuO6", "space_group": "P-31c", "property": "relaxed structure and formation energy", "method": {"name": "r²SCAN+U (U = 1 eV on Pu)", "program": "dft", "known_error": "On 18 oxides and halides of Np and Pu in our tests, each left out of the fit of its elements' energies, it missed measured formation enthalpies by 0.04 eV per atom on average, but, partly against estimated enthalpies, it put some halides 0.05 to 0.27 too low."}, "notes": ["A learned potential took the relaxation's first steps, and DFT finished it. No distortion of lower symmetry was looked for, except any that an order of spins or orbitals brings, so the crystal may be unstable against one.", "The values with spin–orbit coupling rest on a further run, with no atom moved and the spins started along c. All the others leave it out. Without spin–orbit coupling, the formation energy of a compound of Pb or Bi is probably too low.", "The hull is built from a list of measured and predicted phases of these elements, in the same method. Most of those were relaxed by a learned potential and then loosely by DFT, which in a few left the potential's cell as it was.", "The energies of the metals with a U, and of O₂, F₂ and Cl₂, each have a shift that is fitted to measured formation enthalpies.", "The density takes Pu's mass number as 244.", "The formation energy is relative to fcc Pb, fcc Rh, Pu's fitted energy and O₂'s fitted energy.", "Our list of phases has no other structure of this formula, so none was compared.", "The moments on plutonium are the spins alone, without the orbital moment, which opposes the spin and is usually as large or larger. The real moments on plutonium, and their order, may be quite different, or they may vanish.", "Plutonium has no stable isotope, so this crystal is radioactive.", "The formation energy isn't corrected for spin–orbit coupling.", "In our tests on NpO₂ and PuO₂, the gap in r²SCAN+U was 0.9 to 1.4 eV too narrow (against the measured gaps in McCleskey et al., J. Appl. Phys. 113, 013515, 2013).", "r²SCAN+U can choose the wrong magnetic order, or give one to a crystal that really has none."], "caution": "Some of these results are doubtful; see the notes after them.", "structure": {"cell": {"a": 5.238, "c": 11.115}, "sites": [["Pb", "2b", 0, 0, 0], ["Rh", "2c", "1/3", "2/3", 0.25], ["Pu", "2d", "2/3", "1/3", 0.25], ["O", "12i", 0.0029, 0.3603, 0.1483]], "relaxed_in": "r²SCAN+U (U = 1 eV on Pu)", "before_relaxation": {"source": "a calculated one from the Alexandria database", "space_group": "P-31c", "cell": {"a": 5.289, "c": 11.247}, "sites": [["Pb", "2b", 0, 0, 0], ["Rh", "2c", "1/3", "2/3", 0.25], ["Pu", "2d", "2/3", "1/3", 0.25], ["O", "12i", 0.0015, 0.3607, 0.148]]}}, "values": {"formation_energy_eV_per_atom": -1.729, "energy_above_hull_meV_per_atom": 211, "band_gap_eV": 0.79, "gap_is_direct": false, "least_direct_gap_eV": 0.87, "density_g_per_cm3": 8.18, "volume_Å3_per_atom": 14.67, "magnetic_order": "antiferromagnetic", "kind_of_order_is_decided_in_this_method": true, "net_moment_μB_per_formula_unit": 0.0, "band_gap_with_spin_orbit_eV": 0.7, "dimensions_of_bonding": 3, "is_polar": false, "nearest_neighbours_Å": {"Rh–O": 2.02, "Pu–O": 2.04, "Pb–O": 2.5}, "neighbours": {"Pb": "6 O at 2.50 Å [PbO₆ octahedron, angles 81 to 99°]", "Rh": "6 O at 2.02 Å [RhO₆ octahedron, angles 84 to 93°]", "Pu": "6 O at 2.04 Å [PuO₆ octahedron, angles 83 to 93°]", "O": "1 Rh at 2.02 Å, 1 Pu at 2.04 Å and 1 Pb at 2.50 Å"}, "shortest_distances_of_other_pairs_Å": {"Rh–Pu": 3.02}, "lowest_mixture_of_other_formulas": [{"formula": "Pb2Rh2O7", "space_group": "Fd-3m", "share_of_atoms": 0.611, "formation_energy_eV_per_atom": -1.204, "structure_is_by_analogy": true}, {"formula": "PuO2", "space_group": "Fm-3m", "share_of_atoms": 0.333, "formation_energy_eV_per_atom": -3.613, "structure_is_from": "the Materials Project"}, {"formula": "O2", "share_of_atoms": 0.056}], "energy_above_that_mixture_meV_per_atom": 211}, "notes_on_the_results": {"notes": ["Through its 6 O, Pb shares corners with 6 Rh and 6 Pu. Through its 6 O, Rh shares edges with 3 Pu, and corners with 6 Pb. Through its 6 O, Pu shares edges with 3 Rh, and corners with 6 Pb.", "Occupations of the f shells' natural orbitals, out of 1 for each spin, with U = 1 eV on Pu: Pu, majority 0.99, 0.58 × 2, 0.51, 0.25 × 2, 0.24 and minority 0.33 × 2, 0.31, 0.17, 0.16 × 2, 0.01. These 5f orbitals are found without spin–orbit coupling, which would mix them, so the real states are combinations of them.", "The electrons with a U may settle in several states, and this is the lowest that a search found in this cell.", "The band gap is indirect, from Γ to L. The least direct gap lies at M.", "Spin–orbit coupling changes the gap by at most a third, and on average narrows the direct gaps by under a third of the least one, so the bands are taken not to be inverted by it."]}, "run_times": {"relaxation_and_ground_state": ["The learned potential PET-OMat, first guess at the structure, which DFT may not use (18 atoms): 9 s on 4 vCPUs (AMD EPYC).", "r²SCAN+U single point, 10 runs (18 atoms): from 14 s (75 k-points, light settings) to 66 s (96 k-points, spin-polarised, light settings) on 4 vCPUs, summing to 5.3 min.", "r²SCAN+U single point, 8 runs (spin-polarised): from 36 s (18 atoms, 48 k-points) to 82 s (36 atoms, 48 k-points, light settings) on 16 vCPUs, summing to 6.8 min.", "r²SCAN+U search for the lowest filling of the orbitals, 2 runs (18 atoms, 12 k-points, spin-polarised, light settings): 33 to 80 s each on 4 vCPUs.", "r²SCAN+U relaxation (18 atoms, 75 k-points, spin-polarised, 5 steps): 76 s on 16 vCPUs (Intel Xeon).", "r²SCAN+U single point with band energies, 3 runs (18 atoms, spin-polarised): from 44 s (196 k-points, bands at 70 k-points) to 86 s (196 k-points, bands at 40 k-points) on 16 vCPUs, summing to 2.9 min.", "r²SCAN+U+SOC single point with band energies, 2 runs (18 atoms, 75 k-points): 4.5 min (bands at 10 k-points) and 12 min (with a search for the band edges over many further k-points) on 16 vCPUs (Intel Xeon).", "Together these used 7.9 vCPU-hours."]}}